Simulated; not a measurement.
{"step": "Mo((CH3)3CN)2(N(CH3)2)* → Mo((CH3)3CN)(N(CH3)2)* + (CH3)3CN*", "face": "tetragonal MoSi₂(110)", "about": "Part of a network of reactions for the thermal atomic layer deposition of MoSi2 on itself. The slab was cut from the crystal at rev-vdW-DF2's lattice (a = 3.215, c = 7.867 Å), and is 6.8 Å thick, with its lowest 50% of atoms held and Mo and Si outermost. In rev-vdW-DF2 its surface energy is 8% above that of the lowest face that was tried, (112), at chemical potentials midway between those of the film's equilibria with its two neighbouring solids. In rev-vdW-DF2's tests of this slab with Cl, CO and an adatom, a finer k-mesh than the energies' moved an energy of adsorption by up to 0.005 eV (0.2%), a wider cell (where the site was the same) by 0.007 eV (0.3%), and more held layers by 0.04 eV (2.1%), where the percentages are of those energies' mean size. The film is taken to be this form of the crystal, though it may grow in another, or be amorphous.", "method": "Plane-wave PAW DFT in our DFT code. rev-vdW-DF2 made the structures and vibrations, from starts that learned potentials proposed, and r²SCAN+rVV10, optB88-vdW and RPBE are single points on those structures. optB88-vdW is close kin to rev-vdW-DF2, so their agreement shows little, and RPBE has no dispersion, so it binds large fragments too weakly. A star marks what is adsorbed. Each fragment is alone in its cell on a clean face, where a film that grows is crowded and rough. Energies are electronic, with no zero-point energy unless they say so. The slab is Mo36Si72, with its lowest 54 atoms held, in a cell of 1.61 nm² by 25 Å, with a dipole correction. Its k-mesh is 2×2 shifted for structures and 3×3 shifted for energies, which are extrapolated from a Gaussian smearing of 0.2 eV. Each energy had a search for lower electronic states. rev-vdW-DF2's also tested for a magnet, and the other methods have spin only where it found one. Wavenumbers are with the slab held still, so by the reduced mass the stretch of a bond to one of its atoms is too low, by up to about half where that atom is much the lighter. Reactants and products are each at their lowest found, and apart, from runs that aren't among those timed here. Atoms count as bonded within 1.22 times the sum of their covalent radii plus 0.1 Å, and hollows of different stacking aren't told apart.", "search": "The learned potential PET-MAD began 18 scans and 40 guesses with the bonds half made, and refined the lowest, which it also tried at 24 other places. Another learned potential climbed from 32 copies of the lowest tops. DFT tried 3 of the lowest paths, and a lower one may exist. Moves between sites and conformers are taken to be faster than the step. One calculator jumped between all these structures, which is the likely cause of any warning on its trajectory's energy.", "known_errors": ["Against 15 barriers of small molecules on Ru, Rh, Ir and NiAl, derived from measurements (three are those of functionals that match molecular beams, one of them RPBE), the mean absolute error was 0.41 eV (46% of the mean size) in rev-vdW-DF2, 0.50 (55%) in r²SCAN+rVV10, 0.35 (39%) in optB88-vdW and 0.16 (18%) in RPBE. On average rev-vdW-DF2 put the 7 from the gas 0.56 eV (77%) too low, the 5 splittings on the surface 0.29 eV (31%) too low and the 3 recombinations 0.28 eV (22%) too high. In rev-vdW-DF2, 29 differences between them of over 0.2 eV (0.87 on average) were 58% off, and 86% had the right sign. So rev-vdW-DF2 missed our pass mark (0.2 eV and 25%, with differences under 50% off and 85% right in sign). RPBE met it. Trends between faces are barely tested. No measured case had a halogen, a precursor or a large ligand, or was on Mo or a silicide.", "In all 26 whole reactions that were checked against tabulated enthalpies (of metal halides, carbonyls and RuO₄), all four methods put the way from the gaseous precursor to the film too far uphill, by a mean 1.6 to 1.9 eV a molecule (47% to 57% of the mean size). Their spread doesn't show this error, and how it's shared among the steps is unknown.", "A random 162 steps were searched again on PET-MAD alone, about three times as hard and from another seed. In rev-vdW-DF2 its top was over 0.1 eV lower (about 14% of a typical barrier) in 24, and that much higher in 11. Only 10 of the lower ones were converged saddles that lead to the products, and those were at most 0.5 eV lower.", "As a test of the program alone, VASP made r²SCAN+rVV10 single points on the same structures for 1099 steps of smaller fragments without spin. Its barriers differed from our DFT code's by a mean 0.004 eV (0.6% of their mean size), and by at most 0.03."], "outcome": "The top is a saddle that was converged on DFT's forces, with a negative curvature along its mode. DFT relaxations from its two sides gave the structures before and after it. Those could stop at 0.05 eV/Å, so either may be a shelf and no true minimum.", "top_above_the_reactants_eV": {"rev-vdW-DF2": 0.69, "r²SCAN+rVV10": 0.66, "optB88-vdW": 0.72, "RPBE": 1.11, "range": "0.45 eV, 57% of their mean size (0.06 eV without RPBE)"}, "reaction_energy_eV": {"rev-vdW-DF2": -0.82, "r²SCAN+rVV10": -0.99, "optB88-vdW": -0.77, "RPBE": -0.72, "range": "0.27 eV, 33% of their mean size (0.22 eV without RPBE)", "signs": "agree"}, "rates": {"about": "By transition-state theory, at kT/h over the highest in free energy of the top and the two sides, with no tunnelling, diffusion or count of equivalent paths. Where two fragments meet, a constant is per site, and is to be multiplied by both coverages. The adsorbate's atoms vibrate harmonically on a rigid slab, with imaginary modes and those under 50 cm⁻¹ raised to that, which understates the entropy of what is loosely bound.", "°C": [200, 300, 400], "forward": {"rev-vdW-DF2_zero_point_change_to_the_top_eV": -0.03, "rev-vdW-DF2_prefactor_over_the_top_at_300_°C_per_s": "3.4e+12", "log10_rate_constant_per_s": {"rev-vdW-DF2": [5.4, 6.7, 7.6], "r²SCAN+rVV10": [5.8, 7.0, 7.8], "optB88-vdW": [5.1, 6.4, 7.3], "RPBE": [1.0, 3.0, 4.5], "range": [4.8, 4.0, 3.3], "range_without_RPBE": [0.7, 0.6, 0.5]}}, "backward": {"rev-vdW-DF2_zero_point_change_to_the_top_eV": 0.02, "rev-vdW-DF2_prefactor_over_the_top_at_300_°C_per_s": "3.5e+11", "log10_rate_constant_per_s": {"rev-vdW-DF2": [-4.8, -1.9, 0.1], "r²SCAN+rVV10": [-6.1, -3.1, -0.9], "optB88-vdW": [-4.5, -1.7, 0.2], "RPBE": [-8.1, -4.7, -2.3], "range": [3.6, 3.0, 2.5], "range_without_RPBE": [1.6, 1.4, 1.1]}}}, "in_rev-vdW-DF2": {"apart": {"Mo((CH3)3CN)2(N(CH3)2)*": "Mo to 2 Mo and 2 Si; H to 1 Mo; N to 1 Mo (×2)", "Mo((CH3)3CN)(N(CH3)2)*": "Mo to 2 Mo and 2 Si; N to 1 Mo (×2)", "(CH3)3CN*": "N to 1 Mo and 2 Si"}, "along_the_path": {"before": {"eV_against_the_top_on_the_structures_mesh": -0.08, "parting_Mo1–N29_Å": 2.3, "bonded": "Mo to 2 Mo and 2 Si; N to 1 Mo (×2); N to 1 Mo and 1 Si"}, "top": {"eV_against_the_top_on_the_structures_mesh": 0.0, "parting_Mo1–N29_Å": 2.86, "bonded": "Mo to 2 Mo and 2 Si; N to 1 Mo (×2); N to 1 Mo and 1 Si"}, "after": {"eV_against_the_top_on_the_structures_mesh": -0.59, "parting_Mo1–N29_Å": 4.67, "bonded": "Mo to 2 Mo and 2 Si; N to 1 Mo (×2); N to 2 Mo and 2 Si"}}, "at_the_top": {"bonds_to_the_slab_Å": {"Mo1–Si(s)": [2.33, 2.44], "Mo1–Mo(s)": [2.87, 2.95], "N15–Mo(s)": [2.08], "N29–Si(s)": [1.82], "N29–Mo(s)": [2.21], "N34–Mo(s)": [2.26]}, "own_bonds_Å": {"C2–C6": 1.53, "C6–C7": 1.53, "C6–C11": 1.54, "Mo1–N15": 1.9, "C6–N15": 1.48, "C16–C20": 1.54, "C20–C21": 1.54, "C20–C25": 1.53, "C20–N29": 1.51, "Mo1–N34": 2.2, "C30–N34": 1.47, "N34–C35": 1.48}, "bader_charge_e": -1.69, "bader_charges_e": {"Mo1": 0.81, "C2": 0.01, "C6": 0.36, "C7": 0.02, "C11": -0.01, "N15": -1.11, "C16": -0.01, "C20": 0.34, "C21": 0.01, "C25": -0.01, "N29": -1.46, "C30": 0.3, "N34": -1.09, "C35": 0.28}, "work_function_eV": {"clean": 4.45, "with_it": 3.52}, "d_band_centre_of_the_bonded_atoms_when_clean_eV": -0.11, "largest_move_of_a_slab_atom_Å": 0.29, "wavenumbers_cm-1": "39 41 60 71 83 94 105 120 143 152 171 182 191 195 202 215 223 223 240 262 265 270 278 286 300 309 313 350 356 369 387 390 441 449 475 491 492 508 526 634 761 771 872 890 890 895 898 907 923 931 958 994 998 999 1004 1006 1060 1095 1113 1132 1161 1181 1186 1191 1193 1199 1319 1330 1335 1339 1363 1364 1373 1398 1408 1412 1414 1415 1421 1422 1424 1427 1434 1434 1442 1443 1445 1447 1455 1460 2854 2860 2897 2897 2909 2915 2921 2928 2932 2933 2965 2970 2977 2977 2990 2993 2993 2996 3002 3004 3011 3023 3037 3067", "structure_Å": "Mo1 0.00 0.00 1.83; C2 3.48 -1.51 3.28; H3 3.95 -1.69 4.26; H4 3.72 -0.48 2.97; H5 3.93 -2.20 2.55; C6 1.97 -1.71 3.38; C7 1.65 -3.17 3.71; H8 2.04 -3.84 2.92; H9 2.11 -3.46 4.67; H10 0.56 -3.33 3.78; C11 1.44 -0.79 4.50; H12 1.62 0.27 4.24; H13 0.37 -0.94 4.69; H14 1.98 -0.99 5.44; N15 1.31 -1.36 2.11; C16 -3.86 -2.20 3.01; H17 -4.83 -2.30 2.50; H18 -3.16 -2.94 2.58; H19 -4.01 -2.46 4.07; C20 -3.30 -0.77 2.90; C21 -4.41 0.19 3.37; H22 -4.72 -0.09 4.40; H23 -4.09 1.23 3.39; H24 -5.29 0.11 2.72; C25 -2.08 -0.73 3.83; H26 -2.36 -0.90 4.88; H27 -1.58 0.25 3.79; H28 -1.39 -1.53 3.53; N29 -2.81 -0.47 1.51; C30 -1.71 2.55 2.98; H31 -1.81 3.64 2.89; H32 -2.62 2.09 2.60; H33 -1.61 2.32 4.06; N34 -0.53 2.10 2.22; C35 0.62 2.76 2.88; H36 0.66 2.47 3.95; H37 1.57 2.48 2.41; H38 0.51 3.86 2.84; Si(s) -1.01 -0.75 -0.13; Si(s) 1.46 0.91 0.10; Mo(s) -0.87 2.13 -0.01; Mo(s) 1.30 -1.86 0.09; Si(s) -3.20 0.81 0.27; Mo(s) -3.27 -1.95 -0.06"}}, "notes": ["Whatever has over nine atoms other than H is in a wider cell than the rest. Each energy is taken against its own cell's clean slab."], "doubts": ["Some of these results are doubtful; see the notes after them."], "notes_on_the_results": {"doubts": ["On a rigid slab the saddle has no imaginary mode, so its lowest one is left out of the rates."]}, "run_times": ["a search for a fragment's poses with the learned potential PET-MAD (146 atoms): 2,188 s on 16 vCPUs (Intel Xeon).", "a search for a step's saddles with the learned potential PET-MAD (146 atoms): 1,983 s on 16 vCPUs (AMD EPYC).", "rev-vdW-DF2 search for a saddle and its ends in our DFT code, with the learned potential PET-MAD choosing the steps, 2 runs (146 atoms): 1,058 to 2,347 s each on 16 vCPUs (AMD EPYC).", "rev-vdW-DF2 relaxation of a slab in our DFT code (108 atoms): 53 s on 16 vCPUs (Intel Xeon).", "rev-vdW-DF2 single point on a slab in our DFT code, with a search for lower electronic states, 3 runs (108 to 146 atoms): 39 to 999 s each on 16 vCPUs (AMD EPYC, Intel Xeon).", "r²SCAN+rVV10 single point on a slab in our DFT code, with a search for lower electronic states, 2 runs (108 to 146 atoms): 235 to 594 s each on 16 vCPUs (AMD EPYC, Intel Xeon).", "optB88-vdW single point on a slab in our DFT code, with a search for lower electronic states, 2 runs (108 to 146 atoms): 76 to 144 s each on 16 vCPUs (AMD EPYC, Intel Xeon).", "RPBE single point on a slab in our DFT code, with a search for lower electronic states, 2 runs (108 to 146 atoms): 95 to 196 s each on 16 vCPUs (Intel Xeon).", "searches for saddles and their ends with a learned potential, and not DFT (146 atoms): 23 s on one shared H100.", "rev-vdW-DF2 force constants of an adsorbate by finite differences in our DFT code, 7 runs (146 atoms): 569 to 985 s each on 16 vCPUs (AMD EPYC, Intel Xeon)."]}